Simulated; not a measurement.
{"formula": "La3Y4S8", "space_group": "C2/m", "property": "plasma frequency and Fermi velocity", "method": {"name": "r²SCAN", "program": "The DFT code and BoltzTraP2 26.3.1", "known_error": "In our tests on 28 metals, its plasma frequencies missed the measured ones by 13% in the median and were mostly too high, most of all in the magnets Fe and FeSn, at 1.7 and 2.6 times the measured."}, "notes": ["The sums over the Fermi surface are at 300 K, without spin–orbit coupling. The plasma frequency is Drude's, unscreened. All electrons are taken to have one mean free path λ, which isn't calculated. Correlations that make electrons heavier are left out."], "caution": "Some of these results are doubtful; see the notes after them.", "values": {"plasma_frequency_eV": 3.71, "rms_fermi_velocity_1e5_m_per_s": 5.95, "resistivity_times_mean_free_path_1e-16_ohm_m2": 23.0, "lowest_plasma_frequency_eV": 3.67, "highest_plasma_frequency_eV": 3.75, "resistivity_times_mean_free_path_along_best_axis_1e-16_ohm_m2": 22.6, "resistivity_times_mean_free_path_along_worst_axis_1e-16_ohm_m2": 23.4}, "structure": {"cell": {"a": 11.382, "b": 11.391, "c": 7.998, "beta": 134.56}, "sites": [["La", "2a", 0, 0, 0], ["La", "4e", 0.25, 0.25, 0], ["Y", "2b", 0, 0.5, 0], ["Y", "2d", 0, 0.5, 0.5], ["Y", "4f", 0.25, 0.25, 0.5], ["S", "4g", 0, 0.2568, 0], ["S", "4h", 0, 0.2569, 0.5], ["S", "4i", 0.2618, 0, 0.5125], ["S", "4i", 0.2652, 0, 0.0164]], "relaxed_in": "r²SCAN", "starting_structure": "a calculated one from the Alexandria database"}, "ground_state": {"method": "r²SCAN", "program": "dft", "energy_above_hull_meV_per_atom": 41, "magnetic_order": "none"}, "notes_on_the_results": {"notes": ["The plasma frequency is 3.75 eV at 15° from a, 3.70 at 15° from the normal to the ab plane and 3.67 along b, with a root mean square of 3.71. On their own k-mesh, these sums have 0.37 states per eV and atom at the Fermi level.", "The resistivity times λ is 22.6 × 10⁻¹⁶ Ω m² at 3° from a, 23.0 at 3° from the normal to the ab plane and 23.4 along b, with a harmonic mean of 23.0.", "A check of the slopes at some points suggests that the interpolation makes the plasma frequency about 4% too low."]}, "run_times": {"this_property": ["r²SCAN single point with band energies, 19 runs (15 atoms, 5×5×5 k-mesh): from 17 s (bands at 60 k-points) to 93 s (bands at 1,324 k-points) on 16 vCPUs (AMD EPYC), summing to 18 min.", "BoltzTraP2, band interpolation and Boltzmann transport, 4 runs (15 atoms, 6 bands): from 3 s (60 irreducible k-points) to 10 s (1,161 irreducible k-points) on 4 vCPUs (AMD EPYC), summing to 24 s.", "BoltzTraP2, band interpolation and Boltzmann transport, 2 runs (15 atoms, 6 bands): 29 s (3,180 irreducible k-points) and 4.2 min (9,265 irreducible k-points) on 32 vCPUs.", "Together these used 7.2 vCPU-hours."]}}